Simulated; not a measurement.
{"film": "amorphous In–Sn oxide (In:Sn = 5:1)", "defect": "an oxygen vacancy", "series": "Oxygen vacancies in amorphous In–Sn oxide (In:Sn = 5:1), from site to site", "method": "Plane-wave PAW DFT in our DFT code, at the one k-point (¼, ¼, ¼) and at the film's own fixed lattice. r²SCAN found the structures, with the middle of a smooth cutoff at 330 eV in the searches and then at 540 eV. HSE06, DD-PBE0 and HISS are single points at those structures, at 510 eV. DD-PBE0 has 1/ε∞ = 0.242 of exact exchange, by the film's calculated ε∞, and HISS is a double range-separated hybrid. An even number of electrons was relaxed without spin, and then tested for a lower magnetic state in r²SCAN, but in the hybrids only at saddles with a narrow gap. \"HSE06, relaxed\" is no single point, but has each structure converged again in HSE06. At each charge DFT relaxed starting structures about the site, and for a full shell that stayed there a learned potential proposed more. The lowest form at the site was taken, which needn't be the lowest in the cell. Where hops were searched, it then settled, step by step, into any lower minimum that it reaches with its electrons kept, either over less than 0.2 eV or, if that minimum is no hop away, by a way no higher than its lowest hop. Values are for the settled form unless they say otherwise. A vacancy lies at that O site of the perfect film which is left over when all O are matched to those by the least movement, so it can move while trapped electrons stay on some of the same metals. An ionised one often settles at another site, and its main level then includes that move. Annealing, which wasn't done, would let an ionised one find lower sites and the glass close up further about it, and so raise its levels. Where no other start held two electrons, some moved metals or an O by 1 to 3 Å to make room for them, and how fast such a form arises is unknown. A formation energy has the Fermi level at the conduction edge, counts O from ½O₂ and H from ½H₂ at rest, and has Kumagai and Oba's correction for a charge's images. A level (q/q′) is the Fermi level at which those charges tie. Levels are counted from the same method's conduction edge in the perfect cell, with its atoms at rest, so a negative one is in the gap and a positive one in the band. That edge is at Γ, from a 2×2×2 mesh. Electrons that spread over more than a quarter of the atoms are the band's, and give no value. Atoms' shares and charges, lengths and harmonic wavenumbers are r²SCAN's. A free energy adds the ideal gas and three modes for each atom that comes or goes, and no other change in the film's vibrations or edges. To see whether the glass itself had relaxed, each full shell's form was undone, with any missing O put back in the best of up to 25 holes. A form one hop away wasn't, and may include such a gain. It's the end of one of the lowest few hops, and others may end lower. A metal counts as bonded to O and to H within 2.65 and 2.45 Å for In and 2.6 and 2.35 Å for Sn. A bond to O is broken or made if it passes that by 0.15 Å on both sides. Coordinates are in Å from the O, the vacant site, the H or the middle of two H.", "film's_making": "The film is modelled by 6 cubic and periodic cells of 155 atoms, with no surface and no hydrogen of their own. They're fully oxidised (In at +3, Sn at +4), so no cation dopes them, and they have no carriers. A learned potential cooled each from a melt, at 30 K/ps from 1,900 to 700 K, at no pressure. Its cations began mixed at random, and cells so small can't show whether they would separate. 3 more of this film's cells were dropped for beginning to crystallise. r²SCAN relaxed the cells to zero pressure, though a cube keeps a shear stress, mostly of 1 to 2 GPa, and aged them: it put a vacancy (neutral, and +2) or a proton at each O, or a hydride beside each metal atom, relaxed, undid that and relaxed again, and kept forms that were over 0.04 eV lower with no O–O or metal–metal bond. A wider search can still find lower ones. A sputtered or ALD film isn't made so, and its structure may differ.", "known_errors": "A random sample of defects was repeated, across some tens of amorphous oxides of In or Sn with various other cations. At the same structures, 34 r²SCAN levels differed in VASP by 0.03 eV, and 70 formation energies by 0.05 (root mean squares; 2 and 4% of the gap). From each method's conduction edge, 136 levels lay on average 0.53 eV higher in r²SCAN than in the RPA with G₀W₀'s edge, and 0.38 higher in HSE06 (20 and 14% of G₀W₀'s gap). DD-PBE0's and HISS's differed from the RPA's by 2 and 4% of it (root mean squares), though their gaps are 19 and 23% wider. None of those was a one-electron level, or that of a hydroxyl's own search. The following tests are of the same methods in amorphous In–Ga–Zn oxides, and not in this film. At 34 sites r²SCAN's search was repeated with twice the effort and another seed. Of their 60 forms, 49 kept their energy within 0.05 eV. Seven came out lower, by up to 0.4 eV (about 30% of r²SCAN's gap), and four higher, by up to 0.75. Forms in five compositions were relaxed again in cells eight times as large, in r²SCAN at the lower cutoff and with no new search. Some bare vacancies then gave their electrons to the band, and fell by 0.4 to 1.5 eV (30% of r²SCAN's gap or more), so the small cell can hold forms that a film wouldn't. They were all three neutral ones whose filled level lay within 0.3 eV of the conduction edge, three of 13 from there to 0.7, and seven of nine at +1 within 0.6, but none of 13 deeper forms. With electrons kept at the defect, 39 levels moved by 0.05 eV (root mean square; 4% of that gap), and 81 formation energies by 0.06, but 20 others, in which more than five atoms move over 0.5 Å, by 0.18 (15%). Where the ionised vacancy barely stays at its site, how far it settles depends on the search. ", "lab_check": "Nothing that this method gives for defects in this film has been checked against measurements. Against six measured amorphous oxides with Sn or Mg, HSE06's gaps were on average 31% too narrow, and HISS's and DD-PBE0's 12 and 15% off (root mean squares). What follows is of the same method in oxides of In, Ga and Zn alone. We found no measured thermodynamic level or formation energy of this defect in an amorphous film, so those and their trends with composition are unchecked. In crystalline ZnO, each method makes the vacancy deep, with no stable +1 charge, as is observed. Its filled level's depth there was 32% (1.0 eV) less than its absorption peak's energy in HSE06, which misses our bar of 0.8 eV, and 9 to 11% less in DD-PBE0 and HISS. With no bar set, 53 neutral vacancies' filled levels in amorphous InGaZnO₄ were compared with the mean optical depths of states in two sorts of transistor, which were put down to vacancies only by comparison with DFT. On average HSE06's were 17 and 31% too shallow, DD-PBE0's 36 and 13% too deep, and HISS's within 15%. HSE06's gap of amorphous InGaZnO₄ is 21% under measured ones, and DD-PBE0's and HISS's are 8 to 9% over.", "cell": {"atoms": "In50 Sn10 O95", "side_Å": 12.69, "film's_density_g/cm³": 6.92}, "site": "cell 6, site 135 (In4), an O that was chosen at random, apart from its cell's others", "that_O_in_the_perfect_film": {"its_metals_(and_how_many_O_each_has)": "In at 2.07 Å (6 O), In at 2.12 Å (5 O), In at 2.35 Å (6 O), In at 2.42 Å (6 O)", "Bader_charge_e": -1.26, "electron's_potential_energy_over_the_mean_at_O_eV": 0.58, "atoms_within_3.5_Å_xyz": "O 0.00 0.00 0.00; In -1.66 -0.67 1.04; In -0.86 0.09 -1.94; In 0.05 1.98 1.26; In 1.89 -0.78 1.30; O 0.25 0.00 2.48; O 2.06 1.49 0.83; O -2.65 0.47 -0.83; O 1.02 -2.72 -0.32; O -2.13 1.49 1.57; O 0.09 -1.52 -2.81; O -0.64 3.19 -0.27; O -2.30 -2.29 -0.45; O -0.16 1.81 -2.80"}, "cell's_gap_eV": {"r²SCAN": 1.0, "HSE06": 1.96, "DD-PBE0": 2.58, "HISS": 2.93, "HSE06, relaxed": 2.05}, "calculated_static_permittivity_in_the_correction": 17.0, "charges": [{"charge": "+2", "starting_structures": "25, of which 1 went to another place or bonding", "film's_change": {"furthest_move": "In by 0.45 Å", "bonds_made": "1 In–O"}, "atoms_within_3.5_Å_xyz": "In -1.69 -0.63 1.15; O 0.21 -0.16 2.21; In -0.98 0.17 -2.28; O -2.35 0.38 -0.72; O 1.98 1.31 0.77; In 2.13 -0.86 1.45; O 1.02 -2.55 -0.23; In 0.23 2.37 1.40; O -1.96 1.52 1.61; O 0.19 -1.42 -2.66; O -0.55 3.05 -0.33; O -2.22 -2.26 -0.38; O -0.15 1.87 -2.90", "formation_energy_eV": {"r²SCAN": 1.47, "HSE06": 1.45, "DD-PBE0": 2.01, "HISS": 2.45, "HSE06, relaxed": 1.53}, "of_which_the_images'_correction_in_r²SCAN_eV": 0.38}, {"charge": "+1", "starting_structures": "2, of which 2 gave electrons to the conduction band", "no_form": "r²SCAN found none here, and the hybrids weren't tried."}, {"charge": "0", "starting_structures": "72, of which 59 gave electrons to the conduction band and 5 went to another place or bonding", "trapped_electrons": {"of_the_highest_filled_level": "In with 3 O has 21% (and gains 0.77 e), In with 4 O has 8% (and gains 0.27 e)", "closest_of_those_metals": "In–In at 2.99 Å, against 4.75 in the perfect film"}, "film's_change": {"furthest_move": "In by 1.83 Å", "move_over_0.5_Å": "3 In and 1 O", "bonds_broken": "4 In–O", "bonds_made": "2 In–O"}, "atoms_within_3.5_Å_xyz": "In -1.58 -0.65 1.11; In 1.90 0.48 -0.96; In -0.82 0.10 -2.14; O 0.22 -0.42 2.32; O -2.36 0.39 -0.69; O 1.87 1.34 1.02; O 0.94 -2.66 -0.30; In 0.20 2.52 1.43; O -1.85 1.54 1.63; In 2.23 -0.89 1.73; O -2.21 -2.27 -0.40; O 0.15 -1.54 -2.87; O -0.58 3.23 -0.30; O 3.27 -0.96 -0.11", "trapped_electrons'_Kohn–Sham_level_eV": {"r²SCAN": -0.09, "HSE06": -0.47, "DD-PBE0": -1.04, "HISS": -0.86, "HSE06, relaxed": -0.66}, "formation_energy_eV": {"r²SCAN": 4.58, "HSE06": 4.21, "DD-PBE0": 4.24, "HISS": 4.68, "HSE06, relaxed": 4.19}}], "level_(+2/0)_from_the_conduction_edge_eV": {"r²SCAN": 1.55, "HSE06": 1.38, "DD-PBE0": 1.11, "HISS": 1.11, "HSE06, relaxed": 1.33}, "stable_charge_at_the_conduction_edge,_before_any_hop": {"r²SCAN": "+2", "HSE06": "+2", "DD-PBE0": "+2", "HISS": "+2", "HSE06, relaxed": "+2"}, "those_methods_agree_on_it": true, "notes": ["At charge 0, in r²SCAN, the highest filled level lies over the conduction edge or within 0.3 eV of it, so in a larger cell the band may take its electrons.", "At charge 0, r²SCAN's search found a way under 0.2 eV high on which it gives electrons to the conduction band.", "At charge 0, the first starts gave no form, so further ones moved metals or an O by 1 to 3 Å, and how fast this one arises is unknown.", "At charge 0, a start in which the vacancy went to another site lay 2.1 eV lower in the search."], "note_on_the_runs": "A run of rough relaxations has up to four, with the time of all and the steps of the longest.", "run_times": ["rough r²SCAN relaxations of a search, in our DFT code, 38 runs (154 to 155 atoms): 54 to 1,879 s each on 4 vCPUs (AMD EPYC, Intel Xeon).", "relaxations with a learned potential, and not DFT, 2 runs (154 atoms): 6 to 7 s each on one shared H100.", "r²SCAN relaxation and single point, in our DFT code, 3 runs (154 to 155 atoms): 222 to 291 s each on 8 vCPUs (AMD EPYC, Intel Xeon).", "single points in HSE06, DD-PBE0, HISS, with the search for lower states, in our DFT code, 3 runs (154 to 155 atoms): 38 to 54 s each on one H100.", "HSE06 relaxation and single point, in our DFT code, 3 runs (154 to 155 atoms): 21 to 29 s each on one H100.", "the molecule O₂ in each method, in our DFT code (2 atoms): 290 s on 8 vCPUs (AMD EPYC).", "r²SCAN force constants by finite differences, in our DFT code (155 atoms): 200 s on 8 vCPUs (AMD EPYC).", "single points in r²SCAN, HSE06, DD-PBE0, HISS, with the search for lower states, in our DFT code (155 atoms): 3,739 s on 32 vCPUs (Intel Xeon).", "single points in HSE06, with the search for lower states, in our DFT code (155 atoms): 35 s on one H100."]}